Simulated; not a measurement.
{"formula": "LiTi2O4", "space_group": "Fd-3m", "property": "the optical frequencies, with the atoms that move in each", "method": {"name": "lattice dynamics at Γ, starting from the crystal as relaxed in BLYP", "program": "our DFT code", "run_in": "BLYP", "as_run": ["Our DFT code calculated the vibrations at Γ by perturbation theory in BLYP, for the relaxed crystal."], "in_general": "The harmonic frequencies at the zone centre of the primitive cell are calculated in the ground state's own method and magnetic order, for a metal or an insulator. They leave out the longitudinal shift, anharmonicity and the rest of the zone, so they can't show that a crystal is stable. Against 15 or more crystals' measurements, r²SCAN's and HSE06's highest frequency was typically 2 or 3% off, more if soft. Our DFT code gives the force constants, or VASP the forces on displaced atoms, from which our own scripts take them. The scripts impose the crystal's symmetry and the acoustic sum rule, and find the modes."}, "notes": ["Our DFT code calculated the vibrations at Γ by perturbation theory in BLYP, for the relaxed crystal."], "structure": {"origin_choice": 2, "cell": {"a": 8.521}, "sites": [["Li", "8a", 0.125, 0.125, 0.125], ["Ti", "16d", 0.5, 0.5, 0.5], ["O", "32e", 0.2629, 0.2629, 0.2629]], "relaxed_in": "BLYP", "starting_structure": "a measured one from the Crystallography Open Database"}, "values": {"lowest_optical_vibration_at_Γ_in_cm⁻¹": 111, "highest_vibration_at_Γ_without_the_longitudinal_shift_in_cm⁻¹": 608}, "notes_on_the_results": {"notes": ["Optical vibrations at Γ in cm⁻¹, each with the element that has the largest share of its kinetic energy: 111 (×3, 94% Ti), 180 (×2, 100% Ti), 261 (×3, 66% Ti), 323 (×3, 94% O), 334 (×2, 100% O), 338 (×3, 92% Li), 340 (×3, 62% Li), 371 (×3, 100% O), 390 (×3, 71% O), 431 (×3, 93% O), 454 (×2, 100% O), 487 (84% Ti), 516 (×3, 99% O), 534 (×3, 56% O), 567 (84% O), 608 (100% O).", "Each element's frequency in cm⁻¹, if one of its atoms moved in every primitive cell, all in step, with the other atoms held, as a root mean square over sites and directions: Li 335, Ti 289 and O 422. The root mean square of all the frequencies at Γ, with the three acoustic ones as zero, is 376 cm⁻¹."]}, "run_times": {"this_calculation": ["Our DFT code, BLYP DFPT Γ-point phonons with their ground state (14 atoms, 8×8×8 k-mesh): 1.9 min on 16 vCPUs (Intel Xeon)."]}}